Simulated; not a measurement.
{"title": "The resistivity that dilute C adds to Cu2Al3", "method": "Plane-wave PAW DFT in our DFT code, at 570 eV with a Fermi–Dirac smearing of 0.1 eV. In a small cell of 90 sites, r²SCAN relaxed each defect from one or more shaken starts with no symmetry, and the lowest end was searched for lower electronic and magnetic states in each functional but LAK, which is run without spin, and only where r²SCAN finds no moment. A moment that gains under 0.01 eV is dropped. That form, and up to two within 0.2 eV of it, were then relaxed with their symmetry held in a large cell of 180 sites at the crystal's own lattice, which chose between them. The resistivity is that of a lone defect in the infinite metal, to all orders in the large cell's self-consistent potential (on 3×3×3 k-points), and is averaged over its equivalent sites and orientations. One at.% is one defect for each 100 of the crystal's atoms. Between the sites, a separate search in that small cell began from the host's own relaxed interstitials, with the guest in the place of a neighbouring host atom. Up to five of its lowest new ends were further starts, and were ranked in the large cell too. One is taken if it's lower by about 0.02 eV or more. At the Al site 1a and the Al site 2d, a separate search in that small cell began with the guest in holes beside the empty site, or in the place of an unlike neighbour that had moved onto it. A few of its lowest new ends were further starts, and were ranked in the large cell too. One is taken if it's lower by about 0.02 eV or more. At the Al site 1a, a lower form of another sort, with the guest well off that site or a host atom off its own, is given separately, as a pair. Its gain is from the final runs, while the energies of the next lowest ends are the relaxations', so the two can differ. PBEsol, RPBE and LAK take the same structure, scaled to their own volume of the crystal. It's the cold, dilute limit, with no phonons, clusters or Kondo effect, and with no spin–orbit coupling unless that is named.", "our tests": "In our r²SCAN tests on about ten symmetric defects in six good metals, a denser mesh or a smearing of 0.04 eV changed the resistivity by at most 2%, and a cell of half the size by at most 4% (or 5% for one very weak scatterer). On 28 impurities' places, about twice as many fresh starts of the same kinds found nothing lower by more than about 0.01 eV, but other kinds of start often did. The functionals' spread is no bound on the error. Every guest between the sites also had a separate search, which began with it in a host atom's place. That found a lower form for about one in twelve, all in compounds, and their records give that form or tell of it. About half of all the guests between the sites also had a wider search in VASP, which led to a form lower than ours for about 4% of them, so some of the rest probably have one too. Where H, B, C, N, O, F, P, S, Cl or Ar stands for a host atom, it was also searched from farther off that site. That found a lower form or pair at about one site in five, as their records say. Other guests had that search only in a few roomy hosts. About 600 of the searched sites also had a wider search in VASP, which led to a still lower form or pair at about 4% of them, so some of the rest probably have one too.", "lab check": "This method passed its lab check on elemental metals. The main method differed from the measured residual resistivities of 67 solutes and vacancies, in 12 elemental metals, by 30% on average, where our limit for passing is 35%. The 6 vacancies were off by a factor of 1.6 on average (5 too high), and the 12 solutes in cobalt by a factor of 1.6 on average (11 too low). The worst was a magnetic solute, too low by a factor of 4.9 in r²SCAN, but within a quarter in three other functionals. The main method differed from 6 less certain values, among them Ru's only two, by a factor of 2.3 on average. We found no measurement for Rh, Ir or a compound.", "host": {"formula": "Cu2Al3", "structure": "D513", "space group": "P-3m1 (164)", "a, b and c in r²SCAN, Å": [4.102, 4.102, 4.992]}, "defects": [{"defect": "C as an extra atom that has pushed Cu off its site", "the added resistivity in the dilute limit, in µΩ·cm per at.%, as a mean over directions": {"r²SCAN": 39.4, "PBEsol": 36.2, "RPBE": 32.2, "LAK": 39.1}, "the methods' range, as % of their mean": 20, "that resistivity along each axis, in r²SCAN": {"a": 35.2, "c": 47.8}, "that resistivity from the small cell, in r²SCAN": {"relaxed": 38.9}, "the relaxed defect, in r²SCAN": {"nearest atoms' distances from it, Å (and those of their sites in the perfect crystal)": ["1 Al at 1.93 (1.67)", "1 Al at 2.00 (2.03)", "1 Al at 2.08 (2.33)", "1 Al at 2.09 (2.52)", "1 Al at 2.11 (2.83)"], "largest move of a host atom, Å": 3.11, "its distance from the nearest site, which is Cu's, Å": 0.98, "host atoms that moved over 1 Å": ["Cu by 3.11 Å, to 2.32 Å from the nearest site, which is Al's"], "swelling of the crystal at a fixed number of sites, Å³, from the stress": 5.9, "Bader charge, e": -3.11, "host atoms' median Bader charges, e": {"Cu": -2.28}}, "search": {"starts": 10, "of which ended in this form": 1, "next lowest ends, in r²SCAN": [{"eV higher, in the large cell": 0.04, "nearest atoms": {"Al": 6}, "shortest distance, Å": 1.95}, {"eV higher, in the large cell": 0.18, "nearest atoms": {"Al": 5}, "shortest distance, Å": 1.94}, {"eV higher, in the large cell": 0.38, "nearest atoms": {"Al": 4, "Cu": 1}, "shortest distance, Å": 1.92}]}, "doubts": ["Some of these results are doubtful; see the notes after them."], "notes_on_the_results": {"doubts": ["A host atom has moved 3.11 Å from its site, so the method is less reliable for it.", "In r²SCAN the pair of the guest and the pushed atom is hardly bound, if at all, as its energy is +0.15 eV against two separate defects, C bound to a vacancy on the Cu site and an extra Cu atom."]}}, {"defect": "C beside a vacancy on the Al site 1a", "the added resistivity in the dilute limit, in µΩ·cm per at.%, as a mean over directions": {"r²SCAN": 39.9, "PBEsol": 34.6, "RPBE": 30.7, "LAK": 40.1}, "the methods' range, as % of their mean": 26, "that resistivity along each axis, in r²SCAN": {"a": 36.1, "c": 47.3}, "that resistivity from the small cell, in r²SCAN": {"relaxed": 40.1, "with the host's atoms left on their sites": 39.2}, "the relaxed defect, in r²SCAN": {"nearest atoms' distances from it, Å (and those of their sites in the perfect crystal)": ["1 Al at 1.89 (1.67)", "1 Cu at 1.92 (1.56)", "2 Al at 1.93 (2.06)"], "largest move of a host atom, Å": 0.36, "distance from the site's middle, Å": 2.35, "swelling of the crystal at a fixed number of sites, Å³, from the stress": 7.4, "Bader charge, e": -2.43, "host atoms' median Bader charges, e": {"Cu": -2.27}}, "search": {"starts": 10, "of which ended in this form": 1, "next lowest ends, in r²SCAN": [{"eV higher, in the small cell": 0.74, "nearest atoms": {"Al": 2, "Cu": 3}, "shortest distance, Å": 1.94}, {"eV higher, in the small cell": 0.91, "nearest atoms": {"Cu": 4, "Al": 2}, "shortest distance, Å": 2.04}, {"eV higher, in the small cell": 0.98, "nearest atoms": {"Cu": 4, "Al": 2}, "shortest distance, Å": 1.99}]}, "doubts": ["Some of these results are doubtful; see the notes after them."], "notes_on_the_results": {"doubts": ["In r²SCAN it's only metastable, since the same atoms are 1.76 eV lower as a pair: C at a vacancy of Cu, near Cu on the Al site 1a."]}}, {"defect": "C at a vacancy of Cu, near Cu on the Al site 2d", "the added resistivity in the dilute limit, in µΩ·cm per at.%, as a mean over directions": {"r²SCAN": 38.6, "PBEsol": 36.0, "RPBE": 31.9, "LAK": 38.8}, "the methods' range, as % of their mean": 19, "that resistivity along each axis, in r²SCAN": {"a": 33.6, "c": 48.7}, "that resistivity from the small cell, in r²SCAN": {"relaxed": 38.9}, "the relaxed defect, in r²SCAN": {"nearest atoms' distances from it, Å (and those of their sites in the perfect crystal)": ["1 Al at 1.93 (1.75)", "1 Al at 2.03 (1.99)", "1 Al at 2.07 (2.33)", "1 Al at 2.07 (2.99)", "1 Al at 2.08 (2.44)"], "largest move of a host atom, Å": 2.82, "distance from the site's middle, Å": 2.91, "its distance from the nearest site, which is Cu's, Å": 0.97, "host atoms that moved over 1 Å": ["Cu by 2.82 Å, to 0.28 Å from the nearest site, which is Al's"], "swelling of the crystal at a fixed number of sites, Å³, from the stress": -4.9}, "search": {"starts": 8, "of which ended in this form": 1, "next lowest ends, in r²SCAN": [{"eV higher, in the large cell": 0.12, "nearest atoms": {"Al": 5}, "shortest distance, Å": 1.92}, {"eV higher, in the large cell": 1.03, "nearest atoms": {"Cu": 1, "Al": 4}, "shortest distance, Å": 1.98}, {"eV higher, in the small cell": 1.41, "nearest atoms": {"Cu": 2, "Al": 3}, "shortest distance, Å": 1.97}]}, "doubts": ["Some of these results are doubtful; see the notes after them."], "notes_on_the_results": {"doubts": ["Even the large cell's outer half moves by 0.04 Å (rms), where under 0.01 is usual, so the defect's resistivity and energy may depend on the cell."]}}, {"defect": "C bound to a vacancy on the Cu site", "the added resistivity in the dilute limit, in µΩ·cm per at.%, as a mean over directions": {"r²SCAN": 33.8, "PBEsol": 31.6, "RPBE": 28.1, "LAK": 33.6}, "the methods' range, as % of their mean": 18, "that resistivity along each axis, in r²SCAN": {"a": 29.8, "c": 41.6}, "that resistivity from the small cell, in r²SCAN": {"relaxed": 33.7, "with the host's atoms left on their sites": 29.2}, "the relaxed defect, in r²SCAN": {"nearest atoms' distances from it, Å (and those of their sites in the perfect crystal)": ["1 Al at 1.92 (1.59)", "2 Al at 2.06 (2.24)", "1 Al at 2.11 (2.65)", "1 Al at 2.16 (2.68)"], "largest move of a host atom, Å": 0.54, "distance from the site's middle, Å": 0.92, "swelling of the crystal at a fixed number of sites, Å³, from the stress": -1.4, "Bader charge, e": -3.12, "host atoms' median Bader charges, e": {"Cu": -2.28}}, "search": {"starts": 7, "of which ended in this form": 7}, "doubts": ["Some of these results are doubtful; see the notes after them."], "notes_on_the_results": {"doubts": ["Even the large cell's outer half moves by 0.03 Å (rms), where under 0.01 is usual, so the defect's resistivity and energy may depend on the cell."]}}], "lower pairs": [{"defect": "C at a vacancy of Cu, near Cu on the Al site 1a", "the added resistivity in the dilute limit, in µΩ·cm per at.%, as a mean over directions": {"r²SCAN": 37.0, "PBEsol": 34.5, "RPBE": 30.6, "LAK": 36.9}, "the methods' range, as % of their mean": 18, "its energy less that of C beside a vacancy on the Al site 1a, which has the same atoms, eV": {"r²SCAN": -1.76, "PBEsol": -1.79, "RPBE": -1.49}, "that resistivity along each axis, in r²SCAN": {"a": 32.4, "c": 46.2}, "that resistivity from the small cell, in r²SCAN": {"relaxed": 37.0}, "the relaxed defect, in r²SCAN": {"nearest atoms' distances from it, Å (and those of their sites in the perfect crystal)": ["1 Al at 1.92 (1.61)", "1 Al at 2.05 (2.21)", "1 Al at 2.05 (2.26)", "1 Al at 2.08 (2.67)", "1 Al at 2.16 (2.65)"], "largest move of a host atom, Å": 2.56, "distance from the site's middle, Å": 3.05, "its distance from the nearest site, which is Cu's, Å": 0.92, "host atoms that moved over 1 Å": ["Cu by 2.56 Å, to 0.20 Å from the nearest site, which is Al's"], "swelling of the crystal at a fixed number of sites, Å³, from the stress": -4.9}, "search": {"starts": 11, "of which ended in this form": 1, "next lowest ends, in r²SCAN": [{"eV higher, in the large cell": 1.74, "nearest atoms": {"Al": 3, "Cu": 1}, "shortest distance, Å": 1.89}]}, "doubts": ["Some of these results are doubtful; see the notes after them."], "notes_on_the_results": {"doubts": ["Even the large cell's outer half moves by 0.04 Å (rms), where under 0.01 is usual, so the defect's resistivity and energy may depend on the cell.", "In r²SCAN the pair is hardly bound, if at all, as its energy is +0.06 eV against two separate defects, C bound to a vacancy on the Cu site and Cu on the Al site 1a."]}}], "where it sits": {"about": "Each place's energy over the lowest one's, in eV, with any host atom that it replaces returned to the crystal. Vibrations are left out, and this doesn't say how much dissolves. Where a neighbour has filled the site, it's that site's atom that is returned, and the energy includes that antisite's, which can be nothing at a bound. Those of the lower pairs that have a displaced host atom are left out of all this, and can be the lowest near a bound. The energies depend on the host's chemical potentials, and are given at the two outer bounds, where one of its own point defects costs nothing. A compound that forms a second phase first can stop an eV or more short of either. A functional is left out if those defects lack it, or if in it they would form by themselves. A place that is lowest at both bounds is lowest at any composition, and otherwise these don't settle it.", "at the bound that is rich in Cu": {"as an extra atom that has pushed Cu off its site": {"r²SCAN": 0.37, "PBEsol": 0.3, "RPBE": 0.3}, "beside a vacancy on the Al site 1a": {"r²SCAN": 1.82, "PBEsol": 1.88, "RPBE": 1.6}, "at a vacancy of Cu, near Cu on the Al site 2d": {"r²SCAN": 0.0, "PBEsol": 0.0, "RPBE": 0.0}, "bound to a vacancy on the Cu site": {"r²SCAN": 0.0, "PBEsol": 0.01, "RPBE": 0.03}}, "at the bound that is rich in Al": {"as an extra atom that has pushed Cu off its site": {"r²SCAN": 0.84, "PBEsol": 0.69, "RPBE": 0.59}, "beside a vacancy on the Al site 1a": {"r²SCAN": 2.61, "PBEsol": 2.53, "RPBE": 2.1}, "at a vacancy of Cu, near Cu on the Al site 2d": {"r²SCAN": 0.79, "PBEsol": 0.65, "RPBE": 0.5}, "bound to a vacancy on the Cu site": {"r²SCAN": 0.0, "PBEsol": 0.0, "RPBE": 0.0}}, "halfway between those": {"as an extra atom that has pushed Cu off its site": {"r²SCAN": 0.6, "PBEsol": 0.49, "RPBE": 0.43}, "beside a vacancy on the Al site 1a": {"r²SCAN": 2.21, "PBEsol": 2.2, "RPBE": 1.84}, "at a vacancy of Cu, near Cu on the Al site 2d": {"r²SCAN": 0.39, "PBEsol": 0.32, "RPBE": 0.24}, "bound to a vacancy on the Cu site": {"r²SCAN": 0.0, "PBEsol": 0.0, "RPBE": 0.0}}}, "series": ["The resistivity of C between the sites in conductors for wiring", "The resistivity of foreign atoms between the sites of Cu2Al3", "The resistivity of C in place of an atom in conductors for wiring", "The resistivity of foreign atoms on the Al site 1a of Cu2Al3", "The resistivity of C paired with a vacancy or a displaced atom in conductors for wiring", "The resistivity of foreign atoms on the Cu site of Cu2Al3"], "structures, in r²SCAN": {"crystal": {"primitive vectors, Å": [[4.1021, 0.0, 0.0], [-2.051, 3.5525, 0.0], [0.0, 0.0, 4.9923]], "atoms, Å": ["Al 0 0 0", "Al 0 2.3683 1.7487", "Al 2.051 1.1842 3.2436", "Cu 0 2.3683 4.1957", "Cu 2.051 1.1842 0.7966"], "supercell, in primitive vectors": [[0, 0, 3], [2, 4, 1], [-2, 2, -1]]}, "C as an extra atom that has pushed Cu off its site": {"place in the crystal, Å": [-2.213, 1.644, 1.643], "nearest atoms, from there": ["C 0 0 0", "Al 0.137 -0.297 1.902", "Al -1.877 0.678 0.176", "Al 1.986 0.601 0.149", "Al 0.1 1.519 -1.433", "Al 0.04 -2.113 -0.041", "Cu 2.345 -1.803 0.913", "Al -1.9 -1.589 -1.877", "Al 2.161 -1.61 -1.755", "Cu -1.988 0.761 -2.497", "Al 0.158 -0.447 -3.305", "Cu 2.262 0.754 -2.441", "Cu -1.976 0.784 2.695", "Cu 2.258 0.765 2.671", "Cu -1.862 3.031 -0.872", "Cu 0.224 -2.75 2.441", "Cu 2.126 2.964 -0.865", "Cu 0.148 -2.868 -2.434", "Al -1.899 3.069 1.612", "Al 0.157 1.93 3.479", "Cu -3.88 -0.447 -0.851", "Al 2.205 3.026 1.605", "Al -1.851 -1.627 3.379", "Al 0.156 4.235 0.113", "Cu 4.153 -0.473 -0.799", "Al -3.926 -0.446 1.616", "Cu 0.166 -0.439 4.308"]}, "C beside a vacancy on the Al site 1a": {"place in the crystal, Å": [0.0, 0.0, 0.0], "nearest atoms, from there": ["C 0 1.314 -1.949", "Cu 0 -2.321 0.731", "Cu 2.062 -1.231 -0.759", "Cu -2.062 -1.231 -0.759", "Cu 2.085 1.214 0.795", "Cu -2.085 1.214 0.795", "Cu 0 2.55 -0.486", "Al 1.898 1.061 -1.742", "Al -1.898 1.061 -1.742", "Al 2.023 -1.145 1.71", "Al -2.023 -1.145 1.71", "Al 0 -2.329 -1.742", "Al 0 2.302 1.832", "Al 0 -2.346 3.194", "Al 2.079 1.179 3.227", "Al -2.079 1.179 3.227", "Al 2.06 -1.206 -3.251", "Al -2.06 -1.206 -3.251", "Al 4.069 -0.007 0.008", "Al -4.069 -0.007 0.008", "Al 2.039 -3.555 0.009", "Al -2.039 -3.555 0.009", "Al 2.076 3.595 0.088", "Al -2.076 3.595 0.088", "Al 0 2.472 -3.446", "Cu 4.029 2.354 -0.797", "Cu -4.029 2.354 -0.797"]}, "C at a vacancy of Cu, near Cu on the Al site 2d": {"place of the site that lost its atom, Å": [0.0, 2.368, 1.749], "nearest atoms, from there": ["Cu 0.263 0.08 0.039", "Al -1.976 0.37 -1.233", "Cu -0.142 2.28 -1.04", "Cu 0.017 0.007 2.533", "Cu 0.037 0.036 -2.558", "Cu 2.078 -1.226 -1.013", "Al -0.026 2.245 1.433", "Al 1.976 -1.155 1.455", "Al -1.992 -1.075 1.652", "Al -0.101 -2.224 -1.711", "Al 2.03 1.18 -1.701", "C -2.596 -1.296 -0.163", "Al -2.08 -3.289 0.042", "Al 2.07 1.19 3.246", "Al 1.99 3.504 -0.024", "Al -0.01 -2.363 3.271", "Al -2.067 1.178 3.301", "Al -2.043 3.523 -0.008", "Al 2.04 -3.538 -0.001", "Al 4.088 -0.01 -0.01", "Al -2.043 -1.186 -3.457", "Al -4.206 -0.09 0.147", "Al 2.061 -1.165 -3.518", "Al 0.019 2.367 -3.52", "Cu -3.917 2.161 -0.976", "Cu 0.006 2.363 4.01", "Cu 2.053 -1.178 4.025", "Al -3.832 -2.153 -1.596", "Cu -2.03 -3.602 -2.553", "Cu -4.125 0.077 -2.595"]}, "C bound to a vacancy on the Cu site": {"place in the crystal, Å": [0.0, 2.368, 4.196], "nearest atoms, from there": ["C 0 -0.278 -0.877", "Al 0 -1.907 0.546", "Al 0 1.832 -0.891", "Al 1.919 -1.018 -1.032", "Al -1.919 -1.018 -1.032", "Al 0 -0.003 2.467", "Al 2.008 1.138 0.955", "Al -2.008 1.138 0.955", "Al 0 -0.112 -2.792", "Cu 0 2.419 1.588", "Cu 2.12 -1.213 1.607", "Cu -2.12 -1.213 1.607", "Cu 1.966 -3.406 0.011", "Cu -1.966 -3.406 0.011", "Cu 1.966 3.422 -0.004", "Cu -1.966 3.422 -0.004", "Cu 4.002 -0.004 -0.011", "Cu -4.002 -0.004 -0.011", "Cu 0 2.324 -3.407", "Cu 2.111 -1.219 -3.528", "Cu -2.111 -1.219 -3.528", "Al 0 2.387 4.023", "Al 2.073 -1.19 4.026", "Al -2.073 -1.19 4.026", "Al 1.978 3.485 -2.434", "Al -1.978 3.485 -2.434"]}, "C at a vacancy of Cu, near Cu on the Al site 1a": {"place of the site that lost its atom, Å": [0.0, 0.0, 0.0], "nearest atoms, from there": ["Cu 0.001 -0.016 0.202", "Cu 0.068 2.266 -0.773", "Cu -1.985 -1.186 -0.781", "Cu -2.084 1.2 0.796", "Cu 2.073 1.255 0.799", "Cu -0.067 -2.424 0.807", "Al 1.938 0.592 -1.596", "Al 0.134 -2.138 -1.757", "Al 1.969 -1.136 1.619", "Al -1.981 1.149 -1.718", "Al -2.031 -1.172 1.733", "Al 0.002 2.346 1.734", "C 2.076 -1.488 -1.66", "Al 2.056 -3.107 -0.231", "Al 0.076 2.297 -3.206", "Al -2.021 -1.197 -3.241", "Al -2.04 1.178 3.236", "Al -0.007 -2.385 3.226", "Al 2.066 1.197 3.229", "Al 4.05 -0.05 0.164", "Al -2.006 3.526 0.004", "Al -4.074 -0.019 -0.001", "Al -2.065 -3.564 0.015", "Al 2.057 3.57 0.015", "Al 2.062 -1.298 -3.569", "Cu 0.086 -4.603 -0.776", "Cu 4.028 2.24 -0.787", "Cu 4.172 -2.398 0.813", "Al 3.98 -2.218 -1.821"]}}, "run_times": ["r²SCAN relaxation of the perfect crystal in our DFT code (5 atoms): 18 s on 8 vCPUs (AMD EPYC).", "r²SCAN relaxations from several starts, without symmetry, in our DFT code, 10 runs (90 to 91 atoms): 356 to 5,599 s each on 16 vCPUs (AMD EPYC, Intel Xeon, Intel Xeon 6975P-C, Intel Xeon Platinum 8259CL).", "r²SCAN relaxation in our DFT code, 12 runs (180 to 181 atoms): 261 to 1,740 s each on 16 vCPUs (AMD EPYC, AMD EPYC 9755, Intel Xeon, Intel Xeon 6975P-C).", "r²SCAN search for lower electronic states in our DFT code, 5 runs (90 to 91 atoms): 405 to 691 s each on 16 vCPUs (AMD EPYC, Intel Xeon, Intel Xeon 6975P-C).", "PBEsol stresses of the perfect crystal, for its volume, in our DFT code (5 atoms): 31 s on 8 vCPUs (AMD EPYC).", "PBEsol search for lower electronic states in our DFT code, 5 runs (90 to 91 atoms): 201 to 427 s each on 16 vCPUs (AMD EPYC, Intel Xeon 6975P-C, Intel Xeon Platinum 8488C).", "RPBE stresses of the perfect crystal, for its volume, in our DFT code (5 atoms): 31 s on 8 vCPUs (AMD EPYC).", "RPBE search for lower electronic states in our DFT code, 5 runs (90 to 91 atoms): 216 to 655 s each on 16 vCPUs (AMD EPYC, Intel Xeon, Intel Xeon Platinum 8259CL).", "r²SCAN residual resistivity in our DFT code, 12 runs (90 to 181 atoms): 131 to 716 s each on 16 vCPUs (AMD EPYC, Intel Xeon, Intel Xeon 6975P-C).", "PBEsol residual resistivity in our DFT code, 5 runs (180 to 181 atoms): 294 to 683 s each on 16 vCPUs (AMD EPYC, Intel Xeon).", "RPBE residual resistivity in our DFT code, 5 runs (180 to 181 atoms): 306 to 534 s each on 16 vCPUs (AMD EPYC, Intel Xeon, Intel Xeon 6975P-C).", "LAK stresses of the perfect crystal, for its volume, in our DFT code (5 atoms): 39 s on 8 vCPUs (AMD EPYC).", "LAK residual resistivity in our DFT code, 5 runs (180 to 181 atoms): 321 to 1,038 s each on 16 vCPUs (AMD EPYC, Intel Xeon, Intel Xeon 6975P-C).", "r²SCAN single point on the perfect supercell in our DFT code, 2 runs (90 to 180 atoms): 28 to 33 s each on 16 vCPUs (AMD EPYC).", "PBEsol single point on the perfect supercell in our DFT code (180 atoms): 27 s on 16 vCPUs (AMD EPYC).", "RPBE single point on the perfect supercell in our DFT code (180 atoms): 31 s on 16 vCPUs (AMD EPYC).", "r²SCAN stresses of the perfect crystal, for its volume, in our DFT code (5 atoms): 45 s on 8 vCPUs (AMD EPYC)."]}